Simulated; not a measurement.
{"formula": "Tl4Te2Se5", "space_group": "Cm", "property": "Bader charges", "method": {"name": "r²SCAN+rVV10, with Bader's analysis of the density", "program": "our DFT code", "known_error": "In our tests on over 100 crystals, our DFT code's and VASP's mean charges of an element differed by 0.01 e in the median, and by about 0.3 e at most, in perchlorates, where our DFT code's match a calculation with all the electrons."}, "notes": ["Sites are numbered by element in the order of the structure's list, and are given only where an element's atoms differ by 0.05 e or more.", "A Bader charge is not an oxidation state: in a salt it's usually smaller, and in an alloy it also counts how the atoms share the space.", "Our own script averages the atoms' charges, and gives any maximum of the density on a bond between two like atoms of a non-metal or metalloid to those atoms.", "The values leave out spin–orbit coupling.", "The remaining notes are on the crystal's structure and ground state.", "Without spin–orbit coupling, a narrow gap in r²SCAN+rVV10 of a compound of Sb, Te, Hg or Tl can be too wide as well as too narrow."], "caution": "The crystal's structure or ground state is in some doubt; see the notes after the results.", "values": {"mean_charges_e": {"Tl": 0.52, "Te": 0.48, "Se": -0.61}, "charges_of_unlike_sites_e": {"Tl1": 0.51, "Tl2": 0.52, "Tl3": 0.56, "Tl4": 0.51, "Te1": 0.23, "Te2": 0.73, "Se1": -0.55, "Se2": -0.6, "Se3": -0.65}, "mean_basin_volumes_Å3": {"Tl": 30.4, "Te": 30.5, "Se": 32.5}}, "structure": {"cell": {"a": 10.577, "b": 7.512, "c": 8.759, "beta": 97.24}, "sites": [["Tl", "2a", 0, 0, 0], ["Tl", "2a", 0.1558, 0, 0.6868], ["Tl", "2a", 0.5013, 0, 0.3925], ["Tl", "2a", 0.6729, 0, 0.7925], ["Te", "2a", 0.3924, 0, 1.0045], ["Te", "2a", 0.8545, 0, 0.4224], ["Se", "2a", 0.0735, 0, 0.3426], ["Se", "4b", 0.2658, 0.2627, 0.0859], ["Se", "4b", 0.3792, 0.2501, 0.6235]], "relaxed_in": "r²SCAN+rVV10", "starting_structure": "a calculated one from the Alexandria database"}, "ground_state": {"method": "r²SCAN+rVV10", "program": "our DFT code", "energy_above_hull_meV_per_atom": 60, "magnetic_order": "none"}, "notes_on_the_results": {"notes": ["The remaining notes are on the crystal's structure and ground state.", "The crystal's relaxation moved far from the starting structure."]}, "run_times": {"this_property": ["Our DFT code, r²SCAN+rVV10 single point with Bader charges (11 atoms, 128 k-points): 26 s on 16 vCPUs (Intel Xeon)."]}}